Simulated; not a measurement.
{"formula": "V3Te", "space_group": "Pm-3n", "property": "plasma frequency and Fermi velocity", "method": {"name": "r²SCAN", "program": "The DFT code and BoltzTraP2 26.3.1", "known_error": "In our tests on 28 metals, its plasma frequencies missed the measured ones by 13% in the median and were mostly too high, most of all in the magnets Fe and FeSn, at 1.7 and 2.6 times the measured."}, "notes": ["BoltzTraP2 interpolated the bands from 85 irreducible k-points. The sums over the Fermi surface are at 300 K, without spin–orbit coupling. The plasma frequency is Drude's, unscreened. All electrons are taken to have one mean free path λ, which isn't calculated. Correlations that make electrons heavier are left out."], "values": {"plasma_frequency_eV": 3.8, "rms_fermi_velocity_1e5_m_per_s": 3.63, "resistivity_times_mean_free_path_1e-16_ohm_m2": 12.6}, "structure": {"cell": {"a": 4.882}, "sites": [["V", "6c", 0.25, 0, 0.5], ["Te", "2a", 0, 0, 0]], "relaxed_in": "r²SCAN", "starting_structure": "a calculated one from the Alexandria database"}, "ground_state": {"method": "r²SCAN", "program": "dft", "energy_above_hull_meV_per_atom": 130, "magnetic_order": "none"}, "run_times": {"this_property": ["r²SCAN single point with band energies, 4 runs (8 atoms, 500 k-points): from 8 s (bands at 40 k-points) to 10 s (bands at 85 k-points) on 4 vCPUs (AMD EPYC), summing to 35 s.", "r²SCAN single point with band energies (8 atoms, 500 k-points, bands at 320 k-points): 9 s on 16 vCPUs (AMD EPYC).", "BoltzTraP2, band interpolation and Boltzmann transport, 2 runs (8 atoms, 9 bands): 5 s (40 irreducible k-points) and 5 s (85 irreducible k-points) on 4 vCPUs (AMD EPYC).", "Together these used 5.4 vCPU-minutes."]}}